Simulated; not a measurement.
{"formula": "CeMgSn2", "space_group": "I-42m", "property": "a calculation that gave no result", "of": {"calculation": "magnetocrystalline anisotropy", "settings": {"functional": "r2SCAN", "self-consistent": false}}, "method": {"name": "magnetocrystalline anisotropy, for the crystal as relaxed in r²SCAN", "program": "dft"}, "notes": ["The remaining notes are on the crystal's structure and ground state.", "r²SCAN leaves the 4f electron of trivalent Ce at the Fermi level, which can make an insulator a metal. A partly filled 4f shell has several states in r²SCAN, and a calculation can end in one that is up to 0.1 eV per atom above the lowest.", "r²SCAN can give a metal moments that are too large, or that the real one lacks, and can choose the wrong order."], "caution": "The crystal's structure or ground state is in some doubt; see the notes after the results.", "structure": {"cell": {"a": 8.307, "c": 12.385}, "sites": [["Ce", "4d", 0, 0.5, 0.25], ["Ce", "4e", 0, 0, 0.1581], ["Mg", "8i", 0.1671, 0.1671, 0.3954], ["Sn", "8f", 0.3228, 0, 0], ["Sn", "8i", 0.1924, 0.1924, 0.6555]], "relaxed_in": "r²SCAN", "starting_structure": "a calculated one from the Open Quantum Materials Database"}, "ground_state": {"method": "r²SCAN", "program": "dft", "energy_above_hull_meV_per_atom": 8, "magnetic_order": "ferromagnetic", "kind_of_order_is_decided_in_this_method": false}, "notes_on_the_results": {"notes": ["The anisotropy is not settled, since the spins' response to spin–orbit coupling could not be solved.", "The remaining notes are on the crystal's structure and ground state.", "The magnetic order is undecided, since the states that were compared may fill their orbitals differently.", "Spin–orbit coupling takes the ground state's density of states at the Fermi level from 0.23 to 0.93 per eV per atom. So large a change may come from a sharp peak, and is then unreliable."]}, "run_times": {"this_calculation": ["r²SCAN single point with force-theorem magnetic anisotropy, stopped by an error (16 atoms, 5×5×5 k-mesh, spin-polarised): 5.1 min on 16 vCPUs (AMD EPYC)."]}}